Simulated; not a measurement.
{"material": "amorphous SiO₂/largely crystalline HfO₂ with an oxide layer of 75% Pm and 25% Mg", "family": "dipole layers between amorphous silica and largely crystalline hafnia", "design": {"dopant": "Pm", "codopant": "Mg", "share": 25}, "added_cations_1e14_per_cm2": {"Mg": 1.81, "Pm": 5.44}, "method": "Learned potentials made this structure. NEP89 quenched the two films, and PET-MAD relaxed them, and then, with every mass set to 25 u, melted the middle of the stack at 5000 K, held it at 3200 K for 4.5 ps, cooled it to 1400 K in 9 ps and then to 100 K, and relaxed it. r²SCAN in our DFT code at 500 eV (PAW, Γ point, dipole correction) then relaxed it for up to 12 steps, towards 0.12 eV/Å. Atoms tagged 0 stayed where the potentials put them, and those tagged 2 moved as one body. The undoped stacks' and crystalline oxides' values were calculated beforehand in our DFT code, with the same PAW files. A threshold shift is the vacuum step of a blank, which is the same stack with a layer of HfO₂, less this stack's. The learned potential is poor for open 4f shells, so it melted La in place of Pm, and only the DFT relaxation tells the two apart. There Pm is trivalent, with its 4f electrons held in the core, so their levels are left out of the gap.", "check_against_measurements": "This method missed its check: for six elements, differences between mean shifts were 0.32 V off, where 0.25 was allowed and predicting no change gives 0.44. That supports a large change's direction, and not its size. The other quantities are unchecked. No measured shift was compared for Pm.", "limits": "There is no silicon channel, gate metal or fixed charge, and the layer was put at the interface by hand. The potentials have no explicit long-range electrostatics. PET-MAD's energies favour large dipoles more than r²SCAN's do, so it probably exaggerates differences between layers. The slab's free faces can set its gap. The melt's height is fixed by an assumed volume for each oxide, which the added thickness mostly repeats.", "note": "This is one small glass. Its step scatters from glass to glass by 0.6 to 1.2 V, depending on the layer, so only the mean of many is a prediction. A state's shares are as our DFT code divides it among the atoms, and another division would give other shares.", "caution": "Some of these results are doubtful; see the notes after them.", "zero_of_the_shifts": "The blank only adds HfO₂ to HfO₂, which should shift nothing, yet its vacuum step lies 0.26 ± 0.05 V from that of the stack with no layer, for an unknown cause. So the zero of these shifts is unsure by about that much, and those from the blank were mostly more negative than the measured ones.", "threshold_shift_of_all_cells_V": {"mean": -0.619, "standard_error": 0.078, "cells": 128, "mean_from_the_stack_with_no_layer": -0.355}, "r2SCAN": {"vacuum_step_hafnia_less_silica_eV": -0.996, "slab_gap_eV": 4.367, "highest_filled_state_shares": {"Si": 0.0, "O": 0.95, "Hf": 0.02, "Pm": 0.01, "Mg": 0.01}, "lowest_empty_state_shares": {"Si": 0.02, "O": 0.49, "Hf": 0.41, "Pm": 0.08, "Mg": 0.01}, "threshold_shift_V": -0.856, "largest_force_left_eV_per_angstrom": 0.872, "dopants": {"Mg": {"effective_coordination_number": 5.37, "oxygen_bond_angstrom": 2.054, "share_of_its_oxygens_on_Si": 0.11, "share_of_its_oxygens_on_Hf": 1.0}, "Pm": {"effective_coordination_number": 5.55, "oxygen_bond_angstrom": 2.373, "share_of_its_oxygens_on_Si": 0.4, "share_of_its_oxygens_on_Hf": 0.76}}, "Si_O_Si_bridges": 41, "oxygens_on_one_Si": 14, "O_O_bonds": 0}, "structure_from_the_learned_potentials": {"cell_angstrom": [10.5, 10.5, 29.0], "elements": "Si Si Si O O O O O Si O O O O O O O O O Si O Si O O O Si O O O O O Si O Si O O Si Si O Si Si Si O O O Si O O O Si O O Si O Si Si O O O O O O O O Si O O O Si Si O Si Si Hf O O Hf Hf O Hf O O O O O O Hf O Hf O Hf Hf O O Hf Hf O O O O Hf O O Hf O O O O Hf Hf Hf O Hf O O O O O Hf O O O O O Hf O Hf Hf O Hf O O O Hf O Hf O O O O O Hf O O O Pm O O O O O O Pm O Mg Pm O O Pm O Pm Mg Pm O", "tags": "1010001100100101101101001010101101011000111101100110110100011001010110001221222122211212222212121222111211211122111121211121212211112222212111211111111111111111111", "positions_angstrom": [[5.809, 9.423, 10.633], [5.356, 6.507, 5.831], [5.419, 1.748, 9.189], [4.18, 5.397, 5.67], [1.628, 4.806, 5.599], [1.114, 8.47, 7.765], [4.406, 2.608, 10.183], [3.077, 3.727, 19.607], [8.049, 5.33, 6.043], [6.78, 2.412, 8.496], [9.838, 9.486, 12.212], [6.089, 2.103, 5.979], [2.906, 4.525, 7.894], [8.805, 8.532, 17.086], [0.042, 10.028, 5.967], [9.284, 4.076, 12.06], [4.274, 3.032, 14.491], [6.75, 5.894, 5.238], [3.527, 5.466, 9.102], [6.646, 6.19, 11.904], [1.043, 8.726, 6.173], [5.733, 8.238, 9.542], [2.514, 9.02, 5.614], [9.442, 9.755, 8.299], [0.356, 1.909, 9.47], [4.476, 9.098, 7.517], [4.395, 9.242, 11.392], [7.927, 3.803, 6.552], [3.448, 8.305, 13.674], [8.487, 1.21, 6.748], [8.686, 3.852, 10.588], [1.777, 2.615, 9.721], [0.017, 8.71, 8.923], [2.681, 2.91, 12.239], [3.513, 2.834, 5.958], [2.934, 3.236, 10.675], [0.688, 9.996, 11.442], [0.571, 7.324, 5.513], [4.574, 1.642, 6.331], [4.758, 7.742, 8.351], [5.941, 4.961, 11.091], [0.273, 0.901, 10.762], [5.893, 0.462, 10.069], [10.39, 0.339, 15.024], [0.358, 5.767, 5.952], [9.466, 2.717, 9.713], [0.934, 9.015, 10.202], [5.62, 6.753, 7.414], [9.351, 6.058, 8.478], [2.767, 4.849, 10.402], [8.876, 5.145, 9.671], [4.083, 9.208, 5.937], [5.095, 5.373, 9.697], [2.887, 3.449, 13.812], [9.804, 0.37, 7.171], [9.662, 7.413, 9.289], [4.896, 7.964, 5.212], [0.142, 5.61, 7.573], [4.504, 1.344, 7.935], [5.032, 4.32, 12.26], [2.788, 5.084, 13.967], [0.369, 1.413, 7.875], [4.37, 0.25, 5.513], [3.14, 2.265, 18.824], [9.456, 5.36, 5.216], [1.577, 2.849, 14.594], [3.315, 7.041, 8.518], [3.571, 9.637, 12.743], [8.247, 9.816, 12.582], [8.207, 6.273, 7.364], [3.06, 4.377, 6.271], [7.349, 2.369, 6.96], [2.868, 7.563, 18.405], [9.854, 5.148, 23.732], [6.357, 7.955, 23.787], [8.048, 10.258, 19.682], [1.107, 9.106, 23.356], [9.856, 10.398, 23.733], [8.104, 3.856, 23.361], [2.931, 9.101, 19.826], [1.106, 7.636, 21.966], [1.104, 5.112, 21.774], [2.854, 5.149, 23.727], [6.394, 9.075, 19.275], [7.97, 0.902, 18.139], [2.856, 1.273, 22.257], [6.186, 3.774, 19.707], [8.107, 9.105, 23.36], [6.352, 2.706, 23.788], [6.354, 1.269, 22.262], [1.105, 3.856, 23.355], [8.103, 2.385, 21.974], [5.49, 7.978, 15.437], [2.856, 6.523, 22.257], [8.044, 4.8, 19.54], [4.614, 10.362, 21.775], [7.152, 5.656, 15.058], [2.856, 7.959, 23.783], [4.611, 5.113, 21.776], [4.606, 3.856, 23.358], [2.694, 7.408, 16.278], [2.813, 6.279, 20.107], [4.688, 10.166, 19.531], [8.106, 7.636, 21.971], [2.024, 10.092, 12.329], [7.57, 2.838, 14.704], [8.104, 5.109, 21.777], [9.932, 7.42, 18.462], [8.255, 4.12, 16.011], [9.566, 9.074, 15.35], [4.608, 7.637, 21.969], [9.853, 1.27, 22.26], [0.542, 0.697, 17.939], [7.752, 3.547, 17.86], [9.65, 8.919, 19.751], [6.464, 6.256, 20.078], [8.104, 10.36, 21.778], [3.724, 8.97, 15.66], [6.355, 5.146, 23.734], [9.956, 2.825, 16.358], [1.082, 8.564, 18.168], [9.932, 6.201, 20.138], [1.104, 10.362, 21.773], [1.27, 1.444, 16.226], [9.858, 7.958, 23.784], [0.944, 10.151, 19.585], [4.609, 9.106, 23.358], [1.103, 2.385, 21.966], [1.079, 4.809, 19.713], [4.295, 9.009, 17.716], [6.338, 0.936, 20.222], [10.425, 7.425, 14.821], [6.357, 6.52, 22.261], [4.606, 2.387, 21.968], [9.854, 6.521, 22.259], [6.356, 10.396, 23.736], [2.857, 10.399, 23.726], [8.422, 6.034, 17.946], [2.853, 2.709, 23.781], [1.066, 5.977, 18.062], [4.744, 5.123, 19.721], [2.6, 1.162, 19.945], [9.856, 2.708, 23.785], [9.835, 0.958, 20.182], [5.833, 2.136, 13.171], [2.643, 0.105, 15.859], [9.952, 3.73, 19.435], [9.714, 4.786, 14.677], [7.162, 9.215, 11.519], [8.028, 0.879, 12.791], [4.562, 1.523, 18.448], [6.441, 7.513, 17.453], [2.312, 2.652, 17.506], [9.551, 2.101, 18.264], [9.729, 2.38, 13.758], [7.05, 3.742, 10.776], [4.498, 6.204, 18.061], [1.223, 5.577, 15.613], [8.132, 8.9, 13.948], [4.978, 6.196, 13.924], [6.492, 2.163, 18.62], [8.649, 6.263, 13.314], [4.437, 0.235, 13.525]]}, "structure_after_r2SCAN": {"cell_angstrom": [10.5, 10.5, 29.0], "elements": "Si Si Si O O O O O Si O O O O O O O O O Si O Si O O O Si O O O O O Si O Si O O Si Si O Si Si Si O O O Si O O O Si O O Si O Si Si O O O O O O O O Si O O O Si Si O Si Si Hf O O Hf Hf O Hf O O O O O O Hf O Hf O Hf Hf O O Hf Hf O O O O Hf O O Hf O O O O Hf Hf Hf O Hf O O O O O Hf O O O O O Hf O Hf Hf O Hf O O O Hf O Hf O O O O O Hf O O O Pm O O O O O O Pm O Mg Pm O O Pm O Pm Mg Pm O", "tags": "1010001100100101101101001010101101011000111101100110110100011001010110001221222122211212222212121222111211211122111121211121212211112222212111211111111111111111111", "positions_angstrom": [[5.639, 9.495, 10.62], [5.356, 6.507, 5.831], [5.422, 1.761, 9.178], [4.18, 5.397, 5.67], [1.628, 4.806, 5.599], [1.114, 8.47, 7.765], [4.38, 2.578, 10.176], [2.574, 3.524, 19.235], [8.049, 5.33, 6.043], [6.78, 2.412, 8.496], [9.488, 9.552, 12.03], [6.089, 2.103, 5.979], [2.906, 4.525, 7.894], [8.06, 8.497, 17.049], [0.042, 10.028, 5.967], [9.322, 4.03, 11.956], [3.889, 2.952, 14.504], [6.75, 5.894, 5.238], [3.495, 5.47, 9.105], [6.395, 6.235, 11.944], [1.043, 8.726, 6.173], [5.624, 8.233, 9.615], [2.514, 9.02, 5.614], [9.442, 9.755, 8.299], [0.281, 1.968, 9.431], [4.476, 9.098, 7.517], [4.1, 9.622, 11.156], [7.927, 3.803, 6.552], [3.145, 8.168, 13.249], [8.487, 1.21, 6.748], [8.638, 3.877, 10.531], [1.738, 2.596, 9.681], [0.017, 8.71, 8.923], [2.629, 2.809, 12.164], [3.513, 2.834, 5.958], [2.891, 3.212, 10.625], [0.413, 10.069, 11.415], [0.571, 7.324, 5.513], [4.574, 1.642, 6.331], [4.758, 7.742, 8.351], [5.86, 4.935, 11.109], [0.071, 0.975, 10.707], [5.961, 0.476, 10.001], [9.952, 0.397, 14.563], [0.358, 5.767, 5.952], [9.399, 2.806, 9.546], [0.862, 9.073, 10.227], [5.62, 6.753, 7.414], [9.351, 6.058, 8.478], [2.715, 4.833, 10.388], [8.779, 5.19, 9.645], [4.083, 9.208, 5.937], [5.049, 5.353, 9.698], [2.575, 3.414, 13.713], [9.804, 0.37, 7.171], [9.694, 7.4, 9.283], [4.896, 7.964, 5.212], [0.142, 5.61, 7.573], [4.504, 1.344, 7.935], [4.911, 4.254, 12.23], [2.484, 5.053, 13.78], [0.369, 1.413, 7.875], [4.37, 0.25, 5.513], [2.536, 2.066, 18.474], [9.456, 5.36, 5.216], [1.168, 2.883, 14.373], [3.315, 7.041, 8.518], [3.269, 9.642, 12.55], [7.977, 9.914, 12.628], [8.207, 6.273, 7.364], [3.06, 4.377, 6.271], [7.349, 2.369, 6.96], [2.344, 7.405, 17.909], [9.278, 4.908, 23.218], [5.781, 7.714, 23.274], [7.499, 9.944, 19.104], [0.531, 8.866, 22.843], [9.28, 10.158, 23.22], [7.528, 3.615, 22.847], [2.341, 8.896, 19.333], [0.53, 7.396, 21.452], [0.528, 4.871, 21.26], [2.278, 4.908, 23.214], [5.807, 8.81, 18.915], [7.358, 0.657, 17.597], [2.28, 1.032, 21.744], [5.578, 3.553, 19.226], [7.532, 8.865, 22.847], [5.776, 2.465, 23.275], [5.779, 1.029, 21.749], [0.529, 3.616, 22.842], [7.527, 2.144, 21.461], [5.097, 7.992, 15.115], [2.28, 6.282, 21.744], [7.455, 4.55, 19.119], [4.038, 10.121, 21.262], [6.607, 5.79, 14.974], [2.28, 7.718, 23.27], [4.035, 4.872, 21.262], [4.03, 3.615, 22.844], [2.253, 7.406, 15.795], [2.241, 6.077, 19.578], [4.135, 9.974, 19.078], [7.53, 7.395, 21.458], [1.724, 10.19, 12.352], [7.032, 3.044, 14.409], [7.529, 4.868, 21.264], [9.362, 7.168, 18.026], [7.764, 4.203, 15.809], [9.27, 9.314, 15.584], [4.032, 7.396, 21.456], [9.277, 1.029, 21.747], [-0.22, 0.302, 17.276], [7.233, 3.274, 17.502], [9.181, 8.657, 19.397], [5.902, 6.041, 19.566], [7.529, 10.119, 21.264], [3.36, 9.018, 15.271], [5.779, 4.906, 23.221], [9.397, 2.744, 15.976], [0.486, 8.336, 17.688], [9.386, 5.96, 19.633], [0.528, 10.121, 21.26], [0.774, 1.381, 15.821], [9.283, 7.717, 23.27], [0.352, 9.879, 19.124], [4.033, 8.866, 22.845], [0.527, 2.144, 21.453], [0.528, 4.522, 19.181], [3.829, 8.849, 17.31], [5.787, 0.708, 19.686], [9.912, 7.531, 15.026], [5.781, 6.279, 21.748], [4.03, 2.146, 21.455], [9.279, 6.28, 21.746], [5.78, 10.156, 23.223], [2.281, 10.158, 23.213], [7.841, 5.785, 17.475], [2.278, 2.468, 23.268], [0.515, 5.723, 17.514], [4.174, 4.931, 19.218], [2.062, 0.912, 19.547], [9.28, 2.467, 23.272], [9.285, 0.723, 19.603], [5.419, 2.102, 13.15], [2.17, 0.061, 15.734], [9.362, 3.501, 19.038], [9.202, 4.965, 14.555], [6.81, 9.186, 11.71], [7.648, 0.968, 12.733], [3.918, 1.361, 17.966], [5.887, 7.321, 17.109], [1.394, 2.477, 17.421], [8.918, 1.902, 17.798], [9.201, 2.513, 13.645], [7.001, 3.784, 10.774], [3.959, 6.038, 17.556], [0.78, 5.683, 15.203], [7.925, 9.067, 14.038], [4.571, 6.191, 13.716], [5.886, 1.942, 18.116], [8.094, 6.632, 13.527], [4.09, 0.014, 13.654]]}, "notes_on_the_results": {"known_limit": "Where our DFT code holds a lanthanide's 4f shell in the core, it uses pslibrary's PAW files with an added f projector. That projector was set by agreement with VASP, so a repeat in VASP isn't wholly independent. "}, "run_times": ["melt and quench of 2 cells with the learned potential PET-MAD, 64 runs (163 atoms): 2,687 to 6,973 s each on 4 vCPUs (AMD EPYC, Intel Xeon).", "r²SCAN relaxation in our DFT code, 128 runs (163 atoms): 160 to 1,145 s each on 16 vCPUs (AMD EPYC, Intel Xeon).", "HSE06 single point in our DFT code, 4 runs (163 atoms): 549 to 961 s each on 16 vCPUs (AMD EPYC, Intel Xeon)."]}